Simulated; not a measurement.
{"formula": "La5MnOs3O16", "space_group": "P-1", "property": "surface energy and band edges", "of": {"face": "(1 1 2)", "termination": "half a plane of O, with O at 0.27 Å beneath it as cut"}, "method": {"name": "r²SCAN+U (U = 1.7 eV on Mn) on a slab", "program": "dft", "known_error": "Magnets with a gap are untested, and on ten faces of other crystals ionisation energies were on average 0.8 eV too low in r²SCAN and 0.4 eV off in HSE06, and up to 1.7 and 1.1 too low. No slab in those tests had a U."}, "notes": ["The slab was started in the crystal's magnetic order, and no other was tried at the face.", "The band edges are the crystal's own, and leave out the face's states in the gap.", "The moments are sizes, for each element's outermost atoms, however deep those lie. Each is within a sphere whose radius is about 0.4 of its atom's shortest bond, so a change in that bond at the face changes the value by that alone.", "The cut leaves half of one plane on each side, and a face that ends in a whole plane can have very different values.", "With a U, the d or f electrons at a face may have several states, and no other was sought.", "The slab is bare and stoichiometric. A learned potential (PET-OMat) chose its cut and starting positions, from which r²SCAN+U relaxed it, with its middle held. A reconstruction may have been missed.", "The remaining notes are on the crystal's structure and ground state.", "With spin–orbit coupling a gap in r²SCAN+U is usually too narrow, so it needn't be nearer the real one than the gap without.", "The magnetic orders were compared without spin–orbit coupling, which is strong on Os, and can change which is lowest.", "r²SCAN+U can choose the wrong magnetic order, or give one to a crystal that really has none."], "caution": "Some of these results are doubtful; see the notes after them.", "values": {"surface_energy_J_per_m2": 1.19, "ionisation_energy_eV": 4.99, "electron_affinity_eV": 4.12, "gap_at_face_eV": 0.75, "filled_surface_states_above_valence_top_eV": 0.12, "tensile_surface_stress_averaged_over_directions_N_per_m": 0.9, "outer_atoms_move_out_from_slab_middle_A": {"O": {"least": -0.35, "greatest": -0.04}}, "moment_within_spheres_of_topmost_atoms_μB": {"Os": 0.64, "Mn": 4.01}, "their_moment_within_spheres_in_the_crystal_μB": {"Os": 0.76, "Mn": 4.13}}, "structure": {"cell": {"a": 5.665, "b": 5.672, "c": 10.17, "alpha": 93.97, "beta": 93.65, "gamma": 90.82}, "sites": [["La", "1a", 0, 0, 0], ["La", "2i", 0.0312, 0.5043, 0.7078], ["La", "2i", 0.4911, 0.972, 0.296], ["Mn", "1h", 0.5, 0.5, 0.5], ["Os", "1b", 0, 0, 0.5], ["Os", "2i", 0.4476, 0.4462, 0.1074], ["O", "2i", 0.0771, 0.0763, 0.6877], ["O", "2i", 0.1782, 0.2912, 0.4665], ["O", "2i", 0.2137, 0.6897, 0.1309], ["O", "2i", 0.2303, 0.2234, 0.1751], ["O", "2i", 0.2962, 0.8179, 0.4953], ["O", "2i", 0.3014, 0.779, 0.8688], ["O", "2i", 0.3165, 0.3087, 0.9317], ["O", "2i", 0.4607, 0.4604, 0.7032]], "relaxed_in": "r²SCAN+U (U = 1.7 eV on Mn)", "starting_structure": "a calculated one from the Materials Project", "slab": {"atoms": 300, "thickness_A": 17.9, "surface_cell": {"a": 8.07, "b": 26.99, "gamma": 90.2}}}, "ground_state": {"method": "r²SCAN+U", "program": "dft", "energy_above_hull_meV_per_atom": 0, "magnetic_order": "antiferromagnetic"}, "notes_on_the_results": {"notes": ["Those differ slightly, which adds to the error of any difference between the runs, and can by itself fail a check.", "HSE06 wasn't run on this slab, and so gives no band edges, but it gives the crystal a gap of 1.78 eV.", "The cut breaks 16.5 La–O (2.41 to 3.15 Å), 3.7 Os–O (1.95 to 2.00 Å) and 1.8 Mn–O (2.16 Å) bonds per nm², besides 3.7 La–O (3.23 to 3.27 Å) contacts, for the two new faces together.", "The values leave out spin–orbit coupling, which takes the crystal's gap from 0.87 to 0.77 eV, and can move both band edges.", "Another cut of this face, which the learned potential puts about as low or lower, wasn't calculated to the end or failed a check.", "The remaining notes are on the crystal's structure and ground state.", "The ground state's band edges weren't searched for again with spin–orbit coupling, so its gap with that may be too wide.", "The crystal has moments on Os, which has no U, and in our tests on such compounds the gap in r²SCAN+U was typically a third of HSE06's."]}, "run_times": {"this_property": ["The learned potential PET-OMat, first guess at the structure, which DFT may not use (50 atoms): 13 s on 4 vCPUs (Intel Xeon).", "The learned potential PET-OMat, screening and relaxations of candidate slabs, 6 runs: from 10 s (at most 96 atoms) to 27 min (at most 200 atoms, 12 faces) on 16 vCPUs, summing to 47 min.", "r²SCAN+U relaxation in a fixed cell, 4 runs (spin-polarised, cell with vacuum): from 8.8 min (200 atoms, 3 k-points, 10 steps) to 39 min (200 atoms, 3 k-points, 21 steps) on 16 vCPUs, summing to 72 min.", "r²SCAN+U relaxation in a fixed cell, 2 runs (300 atoms, 3 k-points, spin-polarised, cell with vacuum): 6.0 min (6 steps) and 24 min (15 steps) on 32 vCPUs (AMD EPYC).", "r²SCAN+U single point, 13 runs (spin-polarised): from 55 s (50 atoms, 50 k-points) to 13 min (150 atoms, 10 k-points, cell with vacuum) on 16 vCPUs, summing to 89 min.", "r²SCAN+U single point, 5 runs (spin-polarised, cell with vacuum): from 10 min (300 atoms, 8 k-points) to 23 min (150 atoms, 30 k-points) on 32 vCPUs, summing to 79 min.", "r²SCAN+U single point with band energies, 2 runs (300 atoms, 8 k-points, bands at 11 k-points, spin-polarised, cell with vacuum): 20 to 31 min each on 32 vCPUs.", "r²SCAN+U single point with band energies, 3 runs (spin-polarised): from 40 s (50 atoms, 12 k-points, bands at 1 k-point) to 30 min (150 atoms, 10 k-points, bands at 14 k-points, cell with vacuum) on 16 vCPUs, summing to 31 min.", "r²SCAN+U single point (100 atoms, 25 k-points, spin-polarised, cell with vacuum): 20 min on 32 vCPUs (AMD EPYC).", "r²SCAN+U single point, out of memory (100 atoms, 100 k-points, spin-polarised, cell with vacuum): 71 s on 32 vCPUs (Intel Xeon).", "HSE06 single point with band energies (50 atoms, 12 k-points, bands at 6 k-points, spin-polarised): 96 s on 32 vCPUs (AMD EPYC).", "HSE06 single point (100 atoms, 3 k-points, spin-polarised, cell with vacuum): 14 min on 32 vCPUs (Intel Xeon).", "Together these used 169 vCPU-hours.", "These runs were for 6 cuts of its faces together."]}}